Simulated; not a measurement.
{"formula": "YAu4GaAl2", "space_group": "R-3m", "property": "electric field gradients and quadrupole couplings", "method": {"name": "r²SCAN", "program": "dft", "known_error": "In our tests on 74 crystals, 83 quadrupole couplings of various elements lay typically 10% from the measured ones, and within 25% four times in five, though small ones can be far off."}, "notes": ["The gradients are for atoms at rest. Vzz is the tensor's principal value of largest size. A coupling is the size of eQVzz/h, for the isotope's tabulated quadrupole moment Q (Stone, IAEA, INDC(NDS)-0833, 2021). A site's number counts its element's sites in the structure's order. The gradients are calculated with harder PAW data than usual, which can change the gradients at elements other than Au by about a tenth.", "Spin–orbit coupling is left out, which can move the gradients at and beside Au. In our tests it moved some heavy elements' by next to nothing, and Bi's in Bi₂Se₃ by over half."], "caution": "Some of these results are doubtful; see the notes after them.", "values": {"sites": {"Y": {"Vzz_1e21_V_per_m2": 1.48, "asymmetry": 0.0}, "Ga": {"Vzz_1e21_V_per_m2": 1.49, "asymmetry": 0.0, "isotope": "69Ga", "quadrupole_coupling_size_MHz": 6.15, "highest_NQR_line_MHz": 3.07}, "Al": {"Vzz_1e21_V_per_m2": 3.3, "asymmetry": 0.0, "isotope": "27Al", "quadrupole_coupling_size_MHz": 11.7, "highest_NQR_line_MHz": 3.51}}}, "structure": {"cell": {"a": 4.286, "c": 28.399}, "sites": [["Y", "3a", 0, 0, 0], ["Au", "6c", 0, 0, 0.1244], ["Au", "6c", 0, 0, 0.3952], ["Ga", "3b", 0, 0, 0.5], ["Al", "6c", 0, 0, 0.2444]], "relaxed_in": "r²SCAN", "starting_structure": "a calculated one from the Alexandria database"}, "ground_state": {"method": "r²SCAN", "program": "dft", "energy_above_hull_meV_per_atom": 105, "magnetic_order": "none"}, "notes_on_the_results": {"notes": ["At Au1, a coarser mesh of k-points changes the gradient by 5%.", "At Au2, a coarser mesh of k-points changes the gradient by 12%.", "By Löwdin's projections, Au1's d orbitals hold 9.61 electrons, and dxy + dx²−y² − (dxz + dyz)/2 − dz² is −0.06, with z along the axis of Vzz; Au2's d orbitals hold 9.59 electrons, and dxy + dx²−y² − (dxz + dyz)/2 − dz² is −0.04, with z along the axis of Vzz. These counts move charge from anions to cations, so they compare only between sites with like neighbours, and to about 0.03 electron. A positive imbalance makes Vzz more positive, but uneven p orbitals, which aren't counted, often outweigh it.", "At Y, Ga and Al, a coarser mesh of k-points may change the gradient by up to a quarter, or by 0.04 × 10²¹ V/m² where it is small."]}, "run_times": {"this_property": ["r²SCAN single point with electric field gradients, 2 runs (8 atoms, 800 eV cutoff): 20 s (1,350 k-points) and 35 s (3,200 k-points) on 16 vCPUs (AMD EPYC).", "r²SCAN single point (8 atoms, 722 k-points): 12 s on 4 vCPUs (AMD EPYC).", "Together these used 15 vCPU-minutes."]}}